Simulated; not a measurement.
{"formula": "NiSBr", "space_group": "Pmmn", "property": "Bader charges", "method": {"name": "r²SCAN+rVV10, with Bader's analysis of the density", "program": "our DFT code", "known_error": "In our tests on over 100 crystals, our DFT code's and VASP's mean charges of an element differed by 0.01 e in the median, and by about 0.3 e at most, in perchlorates, where our DFT code's match a calculation with all the electrons."}, "notes": ["A Bader charge is not an oxidation state: in a salt it's usually smaller, and in an alloy it also counts how the atoms share the space.", "Our own script averages the atoms' charges, and gives any maximum of the density on a bond between two like atoms of a non-metal or metalloid to those atoms.", "Electrons between the atoms, as in an electride, count as an atom's unless the density has a maximum there.", "The remaining notes are on the crystal's structure and ground state.", "Without a U, r²SCAN+rVV10 can turn an insulating oxide or halide with moments into a metal.", "r²SCAN+rVV10 can give a metal moments that are too large, or that the real one lacks, and can choose the wrong order."], "structure": {"origin_choice": 2, "cell": {"a": 3.345, "b": 4.759, "c": 7.498}, "sites": [["Ni", "2a", 0.25, 0.25, 0.117], ["S", "2b", 0.25, 0.75, 0.0808], ["Br", "2b", 0.25, 0.75, 0.6545]], "relaxed_in": "r²SCAN+rVV10", "starting_structure": "a calculated one, made by putting other elements into a structure from the Materials Project or the Crystallography Open Database and relaxing it with the learned potential PET-OMat"}, "values": {"mean_charges_e": {"Ni": 0.77, "S": -0.44, "Br": -0.33}, "mean_basin_volumes_Å3": {"Ni": 9.6, "S": 20.0, "Br": 30.0}}, "ground_state": {"method": "r²SCAN+rVV10", "program": "our DFT code", "energy_above_hull_meV_per_atom": 138, "magnetic_order": "antiferromagnetic"}, "run_times": {"this_property": ["Our DFT code, r²SCAN+rVV10 single point with Bader charges (12 atoms, 384 k-points, spin-polarised): 59 s on 16 vCPUs (Intel Xeon)."]}}